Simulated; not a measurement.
{"series": "HfO2 with 2n La on cation sites and n anion vacancies, in a cell of 32 formula units, with the dopants in quasi-random arrangement 3, stress-free", "what_changes": "the number n", "about": "These values are gathered from the members' own records, and the series may have further members that aren't given here. A pair of members is compared in the methods that have both. The methods disagree on it if two put it in opposite orders, each by more than any stated margin, and it's otherwise too close to tell if one is within that margin. Signs are counted likewise. A percentage is null where the mean size is within the margin. Agreement between methods doesn't show that they're right.", "quantities": [{"quantity": "the monoclinic (P2₁/c) phase's energy over the polar phase's, in meV per formula unit", "methods_and_checks": ["DFT, from structures that the learned potential PET-MAD proposed. Each semilocal functional has its own relaxations, and any other method is a single point on those of r²SCAN+rVV10. The nearest checks against measurements follow, for r²SCAN+rVV10. The tetragonal phase's energy over the monoclinic's at 0 K, against the heats of that change in hot HfO2 and ZrO2: 28% too high on 2 values (mark 30%); the change is 98% off. This missed our marks. Whether the dopants with which one lab found a high remanent polarisation (Y, La, Sr, Ba, Nd, Sm and Er) favour polar over monoclinic HfO2, at 6.25%, more than those with a low one (Al, Ga, In, Mg, Co and Ni): 42 of 42 pairs go the right way. This met our marks. The order within either group wasn't tested. Which way HfO2's phases move with more Y, Sr, Ba, Mg or Ce, against experiment: 5 of 6 go the right way. This met our marks. The wrong one is Mg's."], "members": [{"member": "n = 0 (Hf32O64)", "r²SCAN+rVV10": -44.2, "r²SCAN": -61.7, "PBEsol": -60.8, "LDA": -49.6, "HSE06": -69.3, "RPA@r²SCAN": -45.1}, {"member": "n = 1 (Hf30La2O63)", "r²SCAN": -33.7, "PBEsol": -36.8, "HSE06": -40.9}, {"member": "n = 2 (Hf28La4O62)", "r²SCAN": -23.9, "PBEsol": -23.5, "LDA": -14.6, "HSE06": -27.1}]}, {"quantity": "the tetragonal (P4₂/nmc) phase's energy over the polar phase's, in meV per formula unit", "methods_and_checks": ["DFT, from structures that the learned potential PET-MAD proposed. Each semilocal functional has its own relaxations, and any other method is a single point on those of r²SCAN+rVV10. The nearest checks against measurements follow, for r²SCAN+rVV10. The tetragonal phase's energy over the monoclinic's at 0 K, against the heats of that change in hot HfO2 and ZrO2: 28% too high on 2 values (mark 30%); the change is 98% off. This missed our marks. Whether the dopants with which one lab found a high remanent polarisation (Y, La, Sr, Ba, Nd, Sm and Er) favour polar over monoclinic HfO2, at 6.25%, more than those with a low one (Al, Ga, In, Mg, Co and Ni): 42 of 42 pairs go the right way. This met our marks. The order within either group wasn't tested. Which way HfO2's phases move with more Y, Sr, Ba, Mg or Ce, against experiment: 5 of 6 go the right way. This met our marks. The wrong one is Mg's."], "members": [{"member": "n = 0 (Hf32O64)", "r²SCAN+rVV10": 81.3, "r²SCAN": 82.7, "PBEsol": 75.3, "LDA": 68.3, "HSE06": 77.2, "RPA@r²SCAN": 74.4}, {"member": "n = 1 (Hf30La2O63)", "note": "Its own record lists a doubt. The cell that is listed as tetragonal is so only on average. It has distorted with the cell's own period, and only 50% of the Hf and Zr that could have eight bonds keep them. An undistorted tetragonal phase would lie higher.", "r²SCAN": 23.2, "PBEsol": 17.5, "HSE06": 19.8}, {"member": "n = 2 (Hf28La4O62)", "note": "Its own record lists a doubt. The cell that is listed as tetragonal is so only on average. It has distorted with the cell's own period, and only 38% of the Hf and Zr that could have eight bonds keep them. An undistorted tetragonal phase would lie higher.", "r²SCAN": -31.9, "PBEsol": -35.4, "LDA": -43.9, "HSE06": -34.2}]}, {"quantity": "the polar phase's gap, in eV", "methods_and_checks": ["DFT, from structures that the learned potential PET-MAD proposed. Each semilocal functional has its own relaxations, and any other method is a single point on those of r²SCAN+rVV10. The gap counts a defect's level. The nearest checks against measurements follow. The HSE06 gap, against a film of Hf0.5Zr0.5O2: 6% too high on 1 value (mark 10%). This met our marks."], "members": [{"member": "n = 0 (Hf32O64)", "r²SCAN+rVV10": 4.98, "r²SCAN": 4.98, "PBEsol": 4.38, "LDA": 4.37, "HSE06": 6.14, "G₀W₀@r²SCAN": 6.47}, {"member": "n = 1 (Hf30La2O63)", "r²SCAN+rVV10": 4.19, "r²SCAN": 4.26, "PBEsol": 3.69, "LDA": 3.64, "HSE06": 5.29}, {"member": "n = 2 (Hf28La4O62)", "r²SCAN+rVV10": 4.08, "r²SCAN": 4.12, "PBEsol": 3.62, "LDA": 3.61, "HSE06": 5.21}], "agreement": {"margin": 0.03, "all methods": {"on_each_member's_sign": {"agree": 3, "disagree": 0}, "on_each_pair's_order": {"agree": 2, "disagree": 0, "too_close_to_tell": 1}}, "r²SCAN against r²SCAN+rVV10": {"on_each_member's_sign": {"agree": 3, "disagree": 0}, "on_each_pair's_order": {"agree": 3, "disagree": 0}, "mean_difference": 0.0367, "mean_absolute_difference_as_percent_of_the_mean_size": 0.8, "mean_absolute_difference_in_changes_between_members_as_percent_of_their_mean_size": 7.8}, "PBEsol against r²SCAN+rVV10": {"on_each_member's_sign": {"agree": 3, "disagree": 0}, "on_each_pair's_order": {"agree": 3, "disagree": 0}, "mean_difference": -0.52, "mean_absolute_difference_as_percent_of_the_mean_size": 11.8, "mean_absolute_difference_in_changes_between_members_as_percent_of_their_mean_size": 15.6}, "LDA against r²SCAN+rVV10": {"on_each_member's_sign": {"agree": 3, "disagree": 0}, "on_each_pair's_order": {"agree": 2, "disagree": 0, "too_close_to_tell": 1}, "mean_difference": -0.543, "mean_absolute_difference_as_percent_of_the_mean_size": 12.3, "mean_absolute_difference_in_changes_between_members_as_percent_of_their_mean_size": 15.6}, "HSE06 against r²SCAN+rVV10": {"on_each_member's_sign": {"agree": 3, "disagree": 0}, "on_each_pair's_order": {"agree": 3, "disagree": 0}, "mean_difference": 1.13, "mean_absolute_difference_as_percent_of_the_mean_size": 25.6, "mean_absolute_difference_in_changes_between_members_as_percent_of_their_mean_size": 6.7}}}, {"quantity": "the barrier to uniform reversal by the tetragonal structure, in meV per formula unit", "methods_and_checks": ["DFT, from structures that the learned potential PET-MAD proposed. Each semilocal functional has its own relaxations, and any other method is a single point on those of r²SCAN+rVV10. A barrier is its top over the starting state, so it leaves out the larger climb from any lower structure on the way. Barriers have no measured values. The nearest checks against measurements follow, for r²SCAN+rVV10. The steepest slope of a uniform reversal's energy against its polarisation, on the route where it's least, against the coercive fields along c of (111) HfO2 films with Ce, Y or Zr: 7.7 times as large on 5 values (mark 50%). This missed our marks. Films switch by nuclei and moving walls."], "members": [{"member": "n = 0 (Hf32O64)", "r²SCAN+rVV10": 85.6, "r²SCAN": 84.6, "PBEsol": 79.8, "LDA": 78.9, "HSE06": 80.2, "RPA@r²SCAN": 83.9}, {"member": "n = 1 (Hf30La2O63)", "note": "Its own record lists a doubt. On the route by the tetragonal structure, in r²SCAN+rVV10, r²SCAN, PBEsol and LDA, an atom ends on another site than its own, as when it fills a vacancy. That hop is part of the route's energies and of the charge that it moves.", "r²SCAN+rVV10": 35.3, "r²SCAN": 34.6, "PBEsol": 31.4, "LDA": 29.3, "HSE06": 31.0}, {"member": "n = 2 (Hf28La4O62)", "note": "No value, as the reversed state relaxed to a structure nearer to the tetragonal phase."}], "agreement": {"margin": 2.0, "all methods": {"on_each_member's_sign": {"agree": 2, "disagree": 0}, "on_each_pair's_order": {"agree": 1, "disagree": 0}}, "r²SCAN against r²SCAN+rVV10": {"on_each_member's_sign": {"agree": 2, "disagree": 0}, "on_each_pair's_order": {"agree": 1, "disagree": 0}, "mean_difference": -0.85, "mean_absolute_difference_as_percent_of_the_mean_size": 1.4, "mean_absolute_difference_in_changes_between_members_as_percent_of_their_mean_size": 0.6}, "PBEsol against r²SCAN+rVV10": {"on_each_member's_sign": {"agree": 2, "disagree": 0}, "on_each_pair's_order": {"agree": 1, "disagree": 0}, "mean_difference": -4.85, "mean_absolute_difference_as_percent_of_the_mean_size": 8.0, "mean_absolute_difference_in_changes_between_members_as_percent_of_their_mean_size": 3.8}, "LDA against r²SCAN+rVV10": {"on_each_member's_sign": {"agree": 2, "disagree": 0}, "on_each_pair's_order": {"agree": 1, "disagree": 0}, "mean_difference": -6.35, "mean_absolute_difference_as_percent_of_the_mean_size": 10.5, "mean_absolute_difference_in_changes_between_members_as_percent_of_their_mean_size": 1.4}, "HSE06 against r²SCAN+rVV10": {"on_each_member's_sign": {"agree": 2, "disagree": 0}, "on_each_pair's_order": {"agree": 1, "disagree": 0}, "mean_difference": -4.85, "mean_absolute_difference_as_percent_of_the_mean_size": 8.0, "mean_absolute_difference_in_changes_between_members_as_percent_of_their_mean_size": 2.2}}}, {"quantity": "the barrier to uniform reversal across the cation planes, in meV per formula unit", "methods_and_checks": ["DFT, from structures that the learned potential PET-MAD proposed. Each semilocal functional has its own relaxations, and any other method is a single point on those of r²SCAN+rVV10. A barrier is its top over the starting state, so it leaves out the larger climb from any lower structure on the way. Barriers have no measured values. The nearest checks against measurements follow, for r²SCAN+rVV10. The steepest slope of a uniform reversal's energy against its polarisation, on the route where it's least, against the coercive fields along c of (111) HfO2 films with Ce, Y or Zr: 7.7 times as large on 5 values (mark 50%). This missed our marks. Films switch by nuclei and moving walls."], "members": [{"member": "n = 0 (Hf32O64)", "r²SCAN+rVV10": 167.7, "r²SCAN": 182.0, "PBEsol": 170.5, "LDA": 166.2, "HSE06": 200.1, "RPA@r²SCAN": 180.2}, {"member": "n = 1 (Hf30La2O63)", "note": "Its own record lists a doubt. On the route across the cation planes, in r²SCAN, an atom ends on another site than its own, as when it fills a vacancy. That hop is part of the route's energies and of the charge that it moves.", "r²SCAN+rVV10": 168.9, "r²SCAN": 191.7, "PBEsol": 167.4, "LDA": 157.8, "HSE06": 203.9}, {"member": "n = 2 (Hf28La4O62)", "r²SCAN+rVV10": 179.3, "r²SCAN": 185.4, "PBEsol": 173.6, "LDA": 178.0, "HSE06": 199.4}], "agreement": {"margin": 2.0, "all methods": {"on_each_member's_sign": {"agree": 3, "disagree": 0}, "on_each_pair's_order": {"agree": 0, "disagree": 2, "too_close_to_tell": 1}}, "r²SCAN against r²SCAN+rVV10": {"on_each_member's_sign": {"agree": 3, "disagree": 0}, "on_each_pair's_order": {"agree": 1, "disagree": 1, "too_close_to_tell": 1}, "mean_difference": 14.4, "mean_absolute_difference_as_percent_of_the_mean_size": 8.4, "mean_absolute_difference_in_changes_between_members_as_percent_of_their_mean_size": 144.0}, "PBEsol against r²SCAN+rVV10": {"on_each_member's_sign": {"agree": 3, "disagree": 0}, "on_each_pair's_order": {"agree": 2, "disagree": 0, "too_close_to_tell": 1}, "mean_difference": -1.47, "mean_absolute_difference_as_percent_of_the_mean_size": 1.9, "mean_absolute_difference_in_changes_between_members_as_percent_of_their_mean_size": 73.3}, "LDA against r²SCAN+rVV10": {"on_each_member's_sign": {"agree": 3, "disagree": 0}, "on_each_pair's_order": {"agree": 2, "disagree": 0, "too_close_to_tell": 1}, "mean_difference": -4.63, "mean_absolute_difference_as_percent_of_the_mean_size": 2.7, "mean_absolute_difference_in_changes_between_members_as_percent_of_their_mean_size": 84.5}, "HSE06 against r²SCAN+rVV10": {"on_each_member's_sign": {"agree": 3, "disagree": 0}, "on_each_pair's_order": {"agree": 0, "disagree": 1, "too_close_to_tell": 2}, "mean_difference": 29.2, "mean_absolute_difference_as_percent_of_the_mean_size": 17.0, "mean_absolute_difference_in_changes_between_members_as_percent_of_their_mean_size": 128.4}}}, {"quantity": "the barrier on the lowest free path found, in meV per formula unit", "methods_and_checks": ["DFT, from structures that the learned potential PET-MAD proposed. Each semilocal functional has its own relaxations, and any other method is a single point on those of r²SCAN+rVV10. A barrier is its top over the starting state, so it leaves out the larger climb from any lower structure on the way. On a free path the rows of atoms needn't reverse in step, so its barrier depends on the cell's size. The main method is r²SCAN+rVV10. The other methods have only the saddle that is highest in the main one. Barriers have no measured values. The nearest checks against measurements follow, for r²SCAN+rVV10. The steepest slope of a uniform reversal's energy against its polarisation, on the route where it's least, against the coercive fields along c of (111) HfO2 films with Ce, Y or Zr: 7.7 times as large on 5 values (mark 50%). This missed our marks. Films switch by nuclei and moving walls."], "members": [{"member": "n = 0 (Hf32O64)", "r²SCAN+rVV10": 60.9, "r²SCAN": 65.4, "PBEsol": 60.0, "LDA": 59.7}, {"member": "n = 1 (Hf30La2O63)", "note": "The free path began as the route by the tetragonal structure. Its own record lists a doubt. On the route by the tetragonal structure, in r²SCAN+rVV10, r²SCAN, PBEsol and LDA, an atom ends on another site than its own, as when it fills a vacancy. That hop is part of the route's energies and of the charge that it moves.", "r²SCAN+rVV10": 27.7, "r²SCAN": 26.1, "PBEsol": 24.1, "LDA": 20.7, "HSE06": 23.5}, {"member": "n = 2 (Hf28La4O62)", "note": "Not every route had a reversed state to search towards. The free path began as the route with the layers changing roles. Its own record lists a doubt. On the route with the layers changing roles, in r²SCAN+rVV10, r²SCAN, PBEsol and LDA, an atom ends on another site than its own, as when it fills a vacancy. That hop is part of the route's energies and of the charge that it moves. ", "r²SCAN": 30.7, "PBEsol": 33.1, "LDA": 39.2, "HSE06": 31.1}]}, {"quantity": "the polarisation that reverses by the tetragonal structure, in μC/cm²", "methods_and_checks": ["DFT, from structures that the learned potential PET-MAD proposed. Each semilocal functional has its own relaxations, and any other method is a single point on those of r²SCAN+rVV10. The nearest checks against measurements follow, for r²SCAN+rVV10. The polarisation by the tetragonal route, against spontaneous ones inferred from Y-doped HfO2 films: 12% off on 3 values (mark 20%). This met our marks. That polarisation, against √3 times the remanent one of (111) HfO2 films with Ce, Y or Zr: 2.1 times as large on 5 values (mark 20%); the changes are 46% off; 2 of 2 go the right way. This missed our marks. A remanent value counts only the part of a film that is polar and switches."], "members": [{"member": "n = 0 (Hf32O64)", "r²SCAN+rVV10": 53.9, "r²SCAN": 52.2, "PBEsol": 54.4, "LDA": 56.9}, {"member": "n = 1 (Hf30La2O63)", "note": "Its own record lists a doubt. On the route by the tetragonal structure, in r²SCAN+rVV10, r²SCAN, PBEsol and LDA, an atom ends on another site than its own, as when it fills a vacancy. That hop is part of the route's energies and of the charge that it moves.", "r²SCAN+rVV10": 48.8, "r²SCAN": 46.3, "PBEsol": 49.0, "LDA": 51.8}, {"member": "n = 2 (Hf28La4O62)", "note": "No value, as the reversed state relaxed to a structure nearer to the tetragonal phase."}], "agreement": {"margin": 0.3, "all methods": {"on_each_member's_sign": {"agree": 2, "disagree": 0}, "on_each_pair's_order": {"agree": 1, "disagree": 0}}, "r²SCAN against r²SCAN+rVV10": {"on_each_member's_sign": {"agree": 2, "disagree": 0}, "on_each_pair's_order": {"agree": 1, "disagree": 0}, "mean_difference": -2.1, "mean_absolute_difference_as_percent_of_the_mean_size": 4.1, "mean_absolute_difference_in_changes_between_members_as_percent_of_their_mean_size": 15.7}, "PBEsol against r²SCAN+rVV10": {"on_each_member's_sign": {"agree": 2, "disagree": 0}, "on_each_pair's_order": {"agree": 1, "disagree": 0}, "mean_difference": 0.35, "mean_absolute_difference_as_percent_of_the_mean_size": 0.7, "mean_absolute_difference_in_changes_between_members_as_percent_of_their_mean_size": 5.9}, "LDA against r²SCAN+rVV10": {"on_each_member's_sign": {"agree": 2, "disagree": 0}, "on_each_pair's_order": {"agree": 1, "disagree": 0}, "mean_difference": 3.0, "mean_absolute_difference_as_percent_of_the_mean_size": 5.8, "mean_absolute_difference_in_changes_between_members_as_percent_of_their_mean_size": 0.0}}}, {"quantity": "the polarisation that reverses across the cation planes, in μC/cm²", "methods_and_checks": ["DFT, from structures that the learned potential PET-MAD proposed. Each semilocal functional has its own relaxations, and any other method is a single point on those of r²SCAN+rVV10. The nearest checks against measurements follow, for r²SCAN+rVV10. The polarisation by the tetragonal route, against spontaneous ones inferred from Y-doped HfO2 films: 12% off on 3 values (mark 20%). This met our marks. That polarisation, against √3 times the remanent one of (111) HfO2 films with Ce, Y or Zr: 2.1 times as large on 5 values (mark 20%); the changes are 46% off; 2 of 2 go the right way. This missed our marks. A remanent value counts only the part of a film that is polar and switches."], "members": [{"member": "n = 0 (Hf32O64)", "r²SCAN+rVV10": 68.2, "r²SCAN": 69.3, "PBEsol": 67.7, "LDA": 67.4}, {"member": "n = 1 (Hf30La2O63)", "note": "Its own record lists a doubt. On the route across the cation planes, in r²SCAN, an atom ends on another site than its own, as when it fills a vacancy. That hop is part of the route's energies and of the charge that it moves.", "r²SCAN+rVV10": 72.9, "r²SCAN": 74.1, "PBEsol": 73.1, "LDA": 72.8}, {"member": "n = 2 (Hf28La4O62)", "r²SCAN+rVV10": 75.5, "r²SCAN": 75.5, "PBEsol": 75.5, "LDA": 77.4}], "agreement": {"margin": 0.3, "all methods": {"on_each_member's_sign": {"agree": 3, "disagree": 0}, "on_each_pair's_order": {"agree": 3, "disagree": 0}}, "r²SCAN against r²SCAN+rVV10": {"on_each_member's_sign": {"agree": 3, "disagree": 0}, "on_each_pair's_order": {"agree": 3, "disagree": 0}, "mean_difference": 0.767, "mean_absolute_difference_as_percent_of_the_mean_size": 1.1, "mean_absolute_difference_in_changes_between_members_as_percent_of_their_mean_size": 16.4}, "PBEsol against r²SCAN+rVV10": {"on_each_member's_sign": {"agree": 3, "disagree": 0}, "on_each_pair's_order": {"agree": 3, "disagree": 0}, "mean_difference": -0.1, "mean_absolute_difference_as_percent_of_the_mean_size": 0.3, "mean_absolute_difference_in_changes_between_members_as_percent_of_their_mean_size": 9.6}, "LDA against r²SCAN+rVV10": {"on_each_member's_sign": {"agree": 3, "disagree": 0}, "on_each_pair's_order": {"agree": 3, "disagree": 0}, "mean_difference": 0.333, "mean_absolute_difference_as_percent_of_the_mean_size": 1.3, "mean_absolute_difference_in_changes_between_members_as_percent_of_their_mean_size": 37.0}}}]}